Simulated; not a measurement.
{"formula": "CaBi2HfO6", "space_group": "R3", "property": "lattice thermal conductivity", "of": {"temperature_K": 300}, "method": {"name": "the phonons' Boltzmann equation with three-phonon, four-phonon and isotope scattering, and wave-like tunnelling between branches, on forces from r²SCAN", "program": "The DFT code, phono3py 4.13 and FourPhonon 1.3, with our own scripts for the force constants", "known_error": "In our test of r²SCAN near 300 K on 7 crystals with such strongly damped phonons, it was typically a factor of 1.4 from the measured value, and mostly too low."}, "notes": ["The crystal is taken as perfectly ordered, and any mixing of its elements on one kind of site, as in a solid solution, would usually lower the conductivity, and greatly if their masses differ widely.", "The conductivity is a mean over directions, for the perfect lattice as it is at 0 K, whether or not that survives to this temperature.", "The force constants were fitted to the forces in 142 randomly displaced supercells, with Born charges found by perturbation theory with r²SCAN.", "The strongest bonds set the cubic forces' share, which says little of a loosely held atom.", "The carriers' medians are weighted by the heat that each mode carries, and that of the free path needn't be the product of the other two. These medians follow whichever modes still carry the heat, so more scattering can raise them.", "Branches are counted from the lowest at each wavevector.", "The phonons' mesh has 729 wavevectors, and a listed mode's share of the heat is that of all its equivalent wavevectors together. The modes nearest Γ also stand for the longer waves that the mesh misses, so their shares, and those of the lowest frequencies, depend on the mesh. The four-phonon rates are sampled at random, so the lifetime and share of a mode that is scattered mostly that way can be far off.", "Tunnelling between branches is in the conductivity, and is left out of the shares of the heat and of the medians.", "An element's sites are numbered in the order in which the structure lists them.", "Wavevectors q are in the reciprocal axes of the conventional cell.", "The vibrations are calculated without spin–orbit coupling, which can shift them with such heavy atoms.", "The remaining notes are on the crystal's structure and ground state.", "With spin–orbit coupling a gap in r²SCAN is usually too narrow, so it needn't be nearer the real one than the gap without."], "caution": "Some of these results are doubtful; see the notes after them.", "structure": {"cell": {"a": 5.913, "c": 14.847}, "sites": [["Ca", "3a", 0, 0, 0], ["Bi", "3a", 0, 0, 0.2172], ["Bi", "3a", 0, 0, 0.7148], ["Hf", "3a", 0, 0, 0.5053], ["O", "9b", 0.0123, 0.4195, 0.78], ["O", "9b", 0.0284, 0.7519, 0.6079]], "relaxed_in": "r²SCAN", "starting_structure": "a calculated one from the Alexandria database"}, "values": {"conductivity_W_per_m_K": 1.9, "conductivity_by_axis_W_per_m_K": {"a": 1.9, "b": 1.9, "c": 1.9}, "isotopically_pure_conductivity_W_per_m_K": 1.9, "conductivity_in_100_nm_grains_W_per_m_K": 1.6, "conductivity_by_axis_within_one_100_nm_grain_W_per_m_K": {"a": 1.6, "b": 1.6, "c": 1.5}, "frequency_below_which_heat_is_carried_in_100_nm_grains_cm-1": {"50%": 44, "90%": 210}, "percent_of_heat_by_the_lowest_three_branches_in_100_nm_grains": 75, "lattice_thermal_diffusivity_mm2_per_s": 0.83, "isochoric_heat_capacity_MJ_per_m3_K": 2.3, "heat_carriers": {"median_free_path_nm": 22, "median_speed_km_per_s": 2.0, "median_lifetime_ps": 8.4, "percent_of_heat_capacity_that_carries_half_the_heat": 0.69}, "frequency_below_which_heat_is_carried_cm-1": {"50%": 38, "90%": 143}, "percent_of_heat_by_frequency_cm-1": {"0 to 25": 22, "25 to 50": 46, "50 to 75": 14, "75 to 100": 5, "100 to 125": 2, "125 to 150": 2, "150 to 175": 1, "175 to 200": 1, "200 to 225": 1, "225 to 250": 2, "over 250": 5}, "percent_of_heat_by_branch": {"1": 18, "2": 38, "3": 24, "4": 1, "5": 2, "6": 3, "7 to 30": 13}, "modes_that_carry_the_most_heat": [{"branch": 3, "at": "q = (1/9, 0, 0)", "equivalent_wavevectors": 6, "frequency_cm-1": 31, "speed_km_per_s": 4.3, "lifetime_ps": 14, "percent_of_heat": 7.0}, {"branch": 2, "at": "q = (1/9, 0, 1/3)", "equivalent_wavevectors": 6, "frequency_cm-1": 24, "speed_km_per_s": 2.2, "lifetime_ps": 47, "percent_of_heat": 5.9}, {"branch": 2, "at": "q = (1/9, 0, 0)", "equivalent_wavevectors": 6, "frequency_cm-1": 17, "speed_km_per_s": 2.2, "lifetime_ps": 42, "percent_of_heat": 5.6}, {"branch": 3, "at": "q = (0, 0, 1/3)", "equivalent_wavevectors": 2, "frequency_cm-1": 28, "speed_km_per_s": 3.5, "lifetime_ps": 40, "percent_of_heat": 5.2}, {"branch": 2, "at": "q = (0, 1/9, 1/3)", "equivalent_wavevectors": 6, "frequency_cm-1": 24, "speed_km_per_s": 2.2, "lifetime_ps": 27, "percent_of_heat": 3.4}, {"branch": 3, "at": "q = (0, 1/9, 1/3)", "equivalent_wavevectors": 6, "frequency_cm-1": 44, "speed_km_per_s": 4.0, "lifetime_ps": 8.4, "percent_of_heat": 3.3}, {"branch": 1, "at": "q = (0, 1/9, 1/3)", "equivalent_wavevectors": 6, "frequency_cm-1": 23, "speed_km_per_s": 2.3, "lifetime_ps": 18, "percent_of_heat": 2.3}, {"branch": 3, "at": "q = (1/9, 0, 1/3)", "equivalent_wavevectors": 6, "frequency_cm-1": 42, "speed_km_per_s": 3.8, "lifetime_ps": 5.8, "percent_of_heat": 2.1}], "heat_capacity_weighted_anharmonic_linewidth_percent_of_frequency": 5.6, "cubic_forces_at_classical_thermal_displacements_percent_of_harmonic": 16, "four_phonon_percent_of_heat_carrying_phonons_scattering": 16, "tunnelling_percent_of_conductivity": 24}, "ground_state": {"method": "r²SCAN", "program": "dft", "energy_above_hull_meV_per_atom": 54, "magnetic_order": "none"}, "notes_on_the_results": {"notes": ["The conductivity would be 15% higher without four-phonon scattering, and 1% lower in the relaxation-time approximation.", "Our own correction for the longest sound waves, which phono3py's mesh samples poorly, gives 12% of the conductivity.", "The grains' walls are taken to scatter every phonon. The conductivity in grains includes 0.47 W/(m K) of tunnelling, which was calculated again with the walls' scattering added to the modes' widths. The values by axis within one grain include tunnelling.", "Tunnelling isn't calculated again for the mean values without four-phonon scattering and with one isotope of each element, but is held at 0.47 W/(m K).", "By the fitted force constants, the lowest optical mode at Γ is 74 cm⁻¹, moving the atoms mostly perpendicular to c, with 80% of its kinetic energy on Bi (53% on Bi2 and 27% on Bi1) and 13% on Hf; and the lowest mode of the waves that double the cell, at q = (1/2, 0, 1/2), is 43 cm⁻¹, with 61% of its kinetic energy on Bi (41% on Bi2 and 19% on Bi1), 22% on Hf and 15% on O (11% on O2). A mode can be low because its atoms are heavy, so these shares needn't show which atom is held most loosely.", "At 300 K its phonons are strongly damped. Heat then also shifts their frequencies, which is left out, and can change the value by a third or more.", "A separate calculation of its harmonic spectrum, by frozen waves, found no imaginary mode at its own wavevectors.", "The remaining notes are on the crystal's structure and ground state.", "Without spin–orbit coupling, a wide gap in r²SCAN of an oxide of Bi is typically within about 10% of the measured edge of absorption."]}, "run_times": {"this_property": ["Drawing of randomly displaced supercells: 2 s on 4 vCPUs (AMD EPYC).", "r²SCAN single point, 132 runs: from 9 s (30 atoms, 4 k-points) to 24 s (50 atoms, 4 k-points) on 4 vCPUs (AMD EPYC), summing to 37 min.", "r²SCAN single point, 14 runs (50 atoms): from 10 s to 13 s (both of those: 2×2×2 k-mesh) on 16 vCPUs (AMD EPYC), summing to 2.6 min.", "r²SCAN DFPT permittivity and Born charges with their ground state (10 atoms, 4×4×4 k-mesh, further k-points of its own for the field's response): 11 s on 16 vCPUs (AMD EPYC).", "phono3py and FourPhonon, phonon Boltzmann transport with three-phonon scattering and randomly sampled four-phonon processes, after a fit of force constants to given forces (10 atoms, 729 three-phonon q-points): 3.2 min on 16 vCPUs (AMD EPYC).", "Together these used 4.1 vCPU-hours."]}}